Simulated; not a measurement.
{"formula": "Ru2TeSe3", "space_group": "Pm", "property": "orbital make-up of the electronic states", "method": {"name": "r²SCAN+rVV10, with Löwdin's projections of the states", "program": "our DFT code", "known_error": "In our tests on 61 crystals, our DFT code and VASP agreed within 0.05 eV on a centre and 1 point on a share nine times in ten, but another choice of orbitals often changes a share by 10 to 60% of itself, and typically moves a centre by 0.1 eV, or by 0.3 for an early metal's d and 0.7 for a metal's p."}, "notes": ["Our DFT code projects the states on free atoms' orbitals, made orthogonal by Löwdin's method, and our own script averages over energy, so counts and shares are approximate.", "A shell's centre is the mean energy of the middle 80% of its filled states, over all its element's atoms, and its marks are the means around their 10% and 90% points. Its count includes its share of the bonds, so a formally empty shell has one too.", "Energies are from the Fermi level, and states are counted down to −12 eV, or −17 for Te 5s, Te 5p and Se 4p. A shell may have gaps between its marks, so its centre is a mean and needn't be a level. Weight in a distant band can pull a mark far out, and the centre too.", "Densities of states are of both spins, and are converged to about 5%, except beside narrow peaks and in dips. Those at the Fermi level are averaged over about 0.1 eV, so beside a steep edge they take in its tail.", "The rest of the states lies in shells that aren't named, such as most elements' outer s, or in no orbital, as between the atoms. Most metals' empty p shells aren't projected on, so their neighbours' counts and shares take in part of that weight.", "These states are calculated without spin–orbit coupling, which would split Se 4p and Te 5p."], "structure": {"cell": {"a": 5.859, "b": 3.636, "c": 5.927, "beta": 92.08}, "sites": [["Ru", "1a", 0, 0, 0], ["Ru", "1b", 0.0018, 0.5, 0.6105], ["Te", "1a", 0.7571, 0, 0.3823], ["Se", "1a", 0.277, 0, 0.7158], ["Se", "1b", 0.1995, 0.5, 0.2253], ["Se", "1b", 0.7261, 0.5, 0.8928]], "relaxed_in": "r²SCAN+rVV10", "starting_structure": "a calculated one from the Open Quantum Materials Database"}, "values": {"filled_shells": {"Ru 4d": {"electrons_per_atom": 7.0, "centre_eV": -3.35, "lower_mark_eV": -5.8, "upper_mark_eV": -1.3}, "Te 5s": {"electrons_per_atom": 1.8, "centre_eV": -12.07, "lower_mark_eV": -12.7, "upper_mark_eV": -7.8}, "Te 5p": {"electrons_per_atom": 4.0, "centre_eV": -3.78, "lower_mark_eV": -6.4, "upper_mark_eV": -1.4}, "Se 4p": {"electrons_per_atom": 4.2, "centre_eV": -4.39, "lower_mark_eV": -6.5, "upper_mark_eV": -1.6}}, "states_at_the_fermi_level_per_eV_per_atom": 0.15, "mean_states_per_eV_per_atom_in_ranges_from_the_fermi_level": {"−1.5 to 0 eV": 0.46, "−0.3 to 0 eV": 0.05, "0 to 0.3 eV": 0.84, "0 to 1.5 eV": 0.73}, "shares_at_the_fermi_level_percent": {"Ru 4d": 53, "Se 4p": 35, "Te 5p": 8, "the rest": 3}, "states_at_the_fermi_level_per_eV_per_atom_of_its_element": {"Ru 4d": 0.25, "Te 5s": 0.001, "Te 5p": 0.071, "Se 4p": 0.11}}, "ground_state": {"method": "r²SCAN+rVV10", "program": "our DFT code", "energy_above_hull_meV_per_atom": 142, "magnetic_order": "none"}, "notes_on_the_results": {"notes": ["Within 1.5 eV of the Fermi level the density of states, per eV and atom and averaged over about 0.1 eV, is highest (1.45) at +0.30 eV. It stays above half of that from +0.12 to +0.68 eV. Within 1.5 eV of the Fermi level it is lowest (0.041) at −0.20 eV.", "The remaining notes are on the crystal's structure and ground state.", "Spin–orbit coupling takes the ground state's density of states at the Fermi level from 0.15 to 0.11 per eV per atom."]}, "run_times": {"this_property": ["Our DFT code, r²SCAN+rVV10 single point with density of states (6 atoms, 360 k-points, 2,178-point k-mesh for the density of states): 49 s on 16 vCPUs (AMD EPYC)."]}}